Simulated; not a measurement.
{"formula": "CaH2", "space_group": "Pnma", "property": "point defect", "of": {"defect": "La on Ca's site"}, "method": {"name": "r²SCAN supercell at one k-point, searched from several starting structures in PBEsol, corrected for its size, and set against HSE06's band edges", "program": "VASP 6.6.1, with our DFT code for the band edges and the permittivity, and pydefect 0.10.1 for the correction"}, "notes": ["Charges from +1 to −1 were calculated, in a supercell of 72 atoms whose images lie 9.6 Å apart. There, at one mean-value k-point, away from Γ, VASP relaxed eleven defect structures with PBEsol, and then, with r²SCAN, the best at each charge that the defect held. A relaxation stops, often at its first step in the second functional, once it is predicted to gain under 4 meV more in the first or 8 meV in the second, and that gain is counted. One that runs out of steps may have up to 50 meV left. The size correction (after Kumagai and Oba) uses a static permittivity of 10.5 to 11.1 by axis.", "The remaining notes are on the crystal's structure and ground state.", "The gap in r²SCAN is typically 20 to 30% too narrow, by our tests."], "caution": "Some of these results are doubtful; see the notes after them.", "structure": {"cell": {"a": 5.888, "b": 3.555, "c": 6.759}, "sites": [["Ca", "4c", 0.2392, 0.25, 0.1111], ["H", "4c", 0.3557, 0.25, 0.4278], ["H", "4c", 0.4737, 0.25, 0.8238]], "relaxed_in": "r²SCAN", "starting_structure": "a measured one from the Crystallography Open Database"}, "values": {"host_band_gap_eV": 4.05, "stable_charges": [1, 0], "further_charges_may_be_stable": true, "transition_levels": [{"charges": "+1/0", "above_valence_band_eV": null, "below_conduction_band_eV": null}], "formation_energy_with_fermi_level_at_valence_band_top_eV": {"+1": -2.39, "0": null, "-1": 4.89}, "formation_energy_with_fermi_level_in_mid_gap_eV": -0.37, "growth_for_these_energies": {"favours_the_defect": "most", "chemical_potentials_from_elements_at_0_K_eV": {"La": -0.19, "Ca": 0.0}, "in_equilibrium_with": ["solid LaH₂ from the Materials Project"]}, "unpaired_electrons": {"+1": 0, "0": 1}}, "ground_state": {"method": "r²SCAN", "program": "our DFT code", "energy_above_hull_meV_per_atom": 0, "magnetic_order": "none"}, "notes_on_the_results": {"notes": ["Aligned by the mean electrostatic potential, HSE06's valence-band top lies 0.34 eV below r²SCAN's, and its conduction-band bottom 0.21 eV above r²SCAN's, whose gap is 3.50 eV with the supercell's settings. Unless it is said below, a deep level stays put while those edges move, so its depth changes by that edge's shift.", "It isn't known whether the defect can turn negative.", "At a charge of +1, it has 9 H at 2.27 to 2.51 Å, where Ca had 9 H at 2.24 to 2.61 Å. At a charge of 0 the defect has the localised electron. 53% of its orbital is on one La. The La's 9 bonds to H, of 2.27 to 2.51 Å, change by between −0.02 and +0.26 Å.", "The following capture's numbers are only for information, and aren't settled, since the energy of one of its two charges isn't. At a charge of 0 the defect can capture a hole from the valence-band top, which frees 3.19 eV. The atoms then move, by 1.9 amu^½ Å in mass-weighted distance, and give 0.54 eV to phonons, so the emission peaks at 2.65 eV. Of that relaxation, 0.29 eV is the correction for the cell's size, mostly for the ions' polarisation beyond it. The motion and its forces are only those within the cell. By the forces that set off that motion, the phonons' mean energy is 87 meV, and so the Huang–Rhys factor is 6.2. That makes the band 0.51 eV wide at half its height in the cold, and 0.53 eV at 300 K. The two states' parabolas cross 3.3 eV up, which is the classical barrier to capture without light. Any error in HSE06's gap passes into these energies.", "Where La has a partly filled d or f shell, its levels are less sure, since r²SCAN misplaces such a shell. At a charge of −1 the extra electrons spread widely from each of the search's usual starting structures that settled in PBEsol, whose conduction band lies too low. So four distorted starting structures were relaxed again at a k-point where that band lies 0.34 eV higher. The lowest structure that kept those electrons localised was relaxed in r²SCAN at the usual k-point, and kept them there too.", "At a charge of 0 the electron settles on La, whose empty 4f levels r²SCAN puts too low, so that charge's energy and levels aren't settled.", "These numbers aren't settled, and are only for information. With the Fermi level at the valence-band top, the formation energy came out at 0.79 eV at a charge of 0. A localised carrier's energy is from an orbital of the distorted cell without it, and moves with its band edge from r²SCAN to HSE06. Counted from the valence-band top, the runs put the level (+1/0) at 3.19 eV.", "H₂ is taken as no richer than at 1000 K and 1 bar, and all else is at 0 K. With the Fermi level less than 2.39 eV above the valence-band top its energy is below zero, so it would form until it had pushed the Fermi level back.", "Only the nearest neighbours are listed, so longer bonds may be left out. HSE06 often makes so wide a gap too narrow, by a few tenths of an eV or, in the widest, by over 2 eV, so levels may lie further from one edge or both than is given, and one just inside the true gap may be missed. The edges' error also passes into the formation energies of charged states, and of those with a shallow or localised carrier.", "The remaining notes are on the crystal's structure and ground state.", "Only estimates put some other structures of this formula higher, so one may still be lower. They rest partly on a stored DFT result in VASP's r²SCAN, shifted by a fit to the scale of our DFT code's r²SCAN, and partly on a structure that a learned potential relaxed, and DFT didn't."], "on_the_method": {"known_error": "Twenty donors' levels were 0.15 eV from measured ones on average, but the seven deeper than 0.1 eV were 0.4 off and the worst 1.4; formation energies were 0.5 eV off for Schottky and Frenkel pairs, nearly all in halides, and a like calculation of neutral oxygen vacancies was 0.8 eV off."}}, "run_times": {"this_property": ["Our DFT code, r²SCAN single point (12 atoms, 60 k-points): 5 s on 4 vCPUs (AMD EPYC).", "Our DFT code, HSE06 single point with band energies (12 atoms, 54 k-points, bands at 5 k-points): 27 s on 16 vCPUs (AMD EPYC).", "Our DFT code, r²SCAN single point with band energies (12 atoms, 160 k-points, bands at 4 k-points): 8 s on 4 vCPUs (AMD EPYC).", "Our DFT code, r²SCAN DFPT Γ-point phonons, permittivity and Born charges with their ground state (12 atoms, 60 k-points, further k-points of its own for the field's response): 12 s on 16 vCPUs (AMD EPYC).", "pydefect, finite-size charge corrections, 17 runs: 2 to 4 s each on 4 vCPUs (AMD EPYC), summing to 50 s.", "Its runs, timed or not, include those on the perfect crystal, and any on an element, but not those behind its hull of competing phases."]}}